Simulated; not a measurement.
{"layers_of": "Br", "formula": "Br", "series": "Only the coverage changes.", "face": "Rh(111)", "about": "Part of a network of reactions for the thermal atomic layer deposition of Rh on itself. The slab was cut from the crystal at rev-vdW-DF2's lattice (a = 3.811 Å), and is 6.6 Å thick, with its lowest 50% of atoms held. In rev-vdW-DF2's tests of this slab with Cl, CO and an adatom, a finer k-mesh than the energies' moved an energy of adsorption by up to 0.01 eV (0.6%), a wider cell (where the site was the same) by 0.04 eV (2.1%), and more held layers by 0.06 eV (3.0%), where the percentages are of those energies' mean size. The clean slab has no moment in rev-vdW-DF2, but r²SCAN+rVV10 has a magnetic state that is 3 meV an atom lower, which isn't used.", "method": "Plane-wave PAW DFT in our DFT code. rev-vdW-DF2 made the structures and vibrations, from starts that learned potentials proposed, and r²SCAN+rVV10, optB88-vdW and RPBE are single points on those structures. optB88-vdW is close kin to rev-vdW-DF2, so their agreement shows little. RPBE has no dispersion, so it binds large fragments too weakly, to the slab and to each other. A star marks what is adsorbed. Energies are electronic, with no zero-point energy unless they say so. PET-MAD ran with D3 dispersion. The slab is Rh64, with its lowest 32 atoms held, in a cell of 1.01 nm² by 22.5 Å, with a dipole correction. Its k-mesh is 2×2 shifted for structures and 3×3 shifted for energies, which are extrapolated from a Gaussian smearing of 0.2 eV. Each energy had a search for lower electronic states. rev-vdW-DF2's also tested for a magnet, and the other methods have spin only where it found one. Each layer is the lowest that was found with every copy whole and touching the slab, and with no atom of the slab over about 1.8 Å from its site. It has to repeat with the cell, so an order that doesn't fit is missed. Copies may not come within bonding distance, of about 1.25 single bonds, except by metal, Si or B atoms, or as bare P. Nothing here tests a layer against breaking up, or against a compound of the film.", "known_errors": ["Against 9 binding energies of H, O and small molecules on Ru, Rh and Ir, derived from measurements, the mean absolute error was 0.33 eV (29% of the mean size) in rev-vdW-DF2, 0.49 (43%) in r²SCAN+rVV10, 0.33 (29%) in optB88-vdW and 0.29 (25%) in RPBE. In rev-vdW-DF2, all of them were too strong. RPBE's error is mostly that of NH₃ and two alkanes, which it binds too weakly or not at all. In rev-vdW-DF2, 7 differences between them of over 0.2 eV (0.61 on average) were 25% off, and 100% had the right sign. So rev-vdW-DF2 missed our pass mark (0.2 eV and 25%, with differences under 50% off and 85% right in sign). Trends between faces are barely tested. No measured case had a halogen, a precursor or a large ligand, or was on Mo or a compound.", "Against the 7 densest layers seen in vacuum on Ru and Rh, the mean absolute error was 0.10 of a layer (17% of the mean size) in rev-vdW-DF2, 0.14 (23%) in r²SCAN+rVV10, 0.10 (17%) in optB88-vdW and 0.08 (14%) in RPBE. Ours end where one more molecule binds by under 30 kT, partly at assumed temperatures, and Cl's and Br's were 56% and 31% too dense in rev-vdW-DF2, though slow sticking may limit the measured ones. Against 2 measured falls of binding with coverage on Ru, the mean absolute error was 0.18 eV (41% of the mean size) in rev-vdW-DF2, 0.15 (34%) in r²SCAN+rVV10, 0.18 (40%) in optB88-vdW and 0.07 (16%) in RPBE. So rev-vdW-DF2 met our pass mark (20% in the layers, and 0.2 eV and 50% in the falls). No measured case was of a large ligand, or on Mo or a compound.", "For 42 random fragments and faces, a search twice as long from another seed differed by 0.010 eV a copy on average over 216 counts (4% of their mean change with coverage), and 0.24 at worst, where no atom of the slab had moved by over 0.8 Å. Where one had, it was 0.037 eV a copy on average over 69 counts (11% of their mean change with coverage), and 0.23 at worst.", "In 54 random cases with no spin in the narrower cells, VASP's r²SCAN+rVV10 gave the changes in a copy's mean energy with coverage within 0.011 eV of this program's on average (2.4% of their mean size), and 0.05 eV at worst."], "search": "At each count the learned potential PET-MAD began 64 to 80 relaxations, of ordered and random arrangements and of changes to the lowest. Another learned potential also ranked the lowest, with short anneals. DFT relaxed up to 4 of each count, and a lower one may exist.", "reaction": "½ Br2(g) → Br*", "how_to_read": "A further copy's energy is the mean for those added since the row before. Structures have z from the clean slab's highest atom. Only the last listed copy vibrates, with everything else still, and it needn't be a typical one.", "clean_face_in_rev-vdW-DF2": {"sides_Å": [[10.78, 0.0], [-5.39, 9.34]], "repeats_of_its_smallest_cell": 16, "work_function_eV": 5.43, "highest_atoms_Å": "Rh -0.01 0.00 -2.17; Rh -1.35 2.34 -2.17; Rh -2.70 4.67 -2.17; Rh -4.05 7.00 -2.17; Rh 2.69 0.00 -2.17; Rh 1.34 2.34 -2.17; Rh -0.01 4.67 -2.17; Rh -1.35 7.01 -2.17; Rh 5.38 0.00 -2.17; Rh 4.04 2.34 -2.17; Rh 2.69 4.67 -2.17; Rh 1.34 7.01 -2.17; Rh 8.08 0.00 -2.17; Rh 6.73 2.34 -2.17; Rh 5.38 4.67 -2.17; Rh 4.04 7.01 -2.17; Rh -0.01 1.56 0.00; Rh -1.35 3.89 0.00; Rh -2.70 6.23 0.00; Rh -4.05 8.56 0.00; Rh 2.69 1.56 0.00; Rh 1.34 3.89 0.00; Rh -0.01 6.23 0.00; Rh -1.36 8.56 0.00; Rh 5.38 1.56 0.00; Rh 4.04 3.89 0.00; Rh 2.69 6.23 0.00; Rh 1.34 8.56 0.00; Rh 8.08 1.56 0.00; Rh 6.73 3.89 0.00; Rh 5.38 6.23 0.00; Rh 4.03 8.56 0.00"}, "layers": [{"copies": 1, "per_nm²": 1.0, "each_further_copy_eV": {"rev-vdW-DF2": -2.17, "r²SCAN+rVV10": -2.47, "optB88-vdW": -2.12, "RPBE": -1.61, "range": "0.86 eV, 41% of their mean size (0.35 eV without RPBE)", "signs": "agree"}, "in_rev-vdW-DF2": {"copies_by_their_bonds": {"Br to 3 Rh": 1}, "bonds_to_the_slab_Å": {"Br–Rh": "2.54 to 2.55"}, "mean_bader_charge_e": -0.23, "work_function_eV": 5.25, "largest_move_of_a_slab_atom_Å": 0.06, "the_last_copy's_wavenumbers_cm-1": "83 86 158", "structure_Å": "Br -0.02 7.79 2.01"}}, {"copies": 3, "per_nm²": 3.0, "each_further_copy_eV": {"rev-vdW-DF2": -2.14, "r²SCAN+rVV10": -2.45, "optB88-vdW": -2.1, "RPBE": -1.57, "range": "0.88 eV, 43% of their mean size (0.35 eV without RPBE)", "signs": "agree"}, "mean_of_all_copies_eV": {"rev-vdW-DF2": -2.15, "r²SCAN+rVV10": -2.46, "optB88-vdW": -2.11, "RPBE": -1.58}, "in_rev-vdW-DF2": {"copies_by_their_bonds": {"Br to 3 Rh": 3}, "bonds_to_the_slab_Å": {"Br–Rh": "2.54 to 2.56"}, "to_the_nearest_other_copy_Å": "4.67 to 4.69", "mean_bader_charge_e": -0.24, "work_function_eV": 4.99, "largest_move_of_a_slab_atom_Å": 0.06, "the_last_copy's_wavenumbers_cm-1": "78 85 155", "structure_Å": "Br 4.02 5.46 2.02; Br 1.34 0.78 2.02; Br 8.07 3.12 2.02"}}, {"copies": 4, "per_nm²": 4.0, "each_further_copy_eV": {"rev-vdW-DF2": -2.1, "r²SCAN+rVV10": -2.43, "optB88-vdW": -2.08, "RPBE": -1.53, "range": "0.90 eV, 44% of their mean size (0.35 eV without RPBE)", "signs": "agree"}, "mean_of_all_copies_eV": {"rev-vdW-DF2": -2.14, "r²SCAN+rVV10": -2.45, "optB88-vdW": -2.1, "RPBE": -1.57}, "in_rev-vdW-DF2": {"copies_by_their_bonds": {"Br to 3 Rh": 4}, "bonds_to_the_slab_Å": {"Br–Rh": "2.56"}, "to_the_nearest_other_copy_Å": "4.67", "mean_bader_charge_e": -0.24, "work_function_eV": 4.89, "largest_move_of_a_slab_atom_Å": 0.04, "the_last_copy's_wavenumbers_cm-1": "79 81 154", "structure_Å": "Br 6.73 5.45 2.03; Br -0.01 7.79 2.03; Br 2.69 3.12 2.03; Br 9.43 0.78 2.03"}}, {"copies": 5, "per_nm²": 5.0, "each_further_copy_eV": {"rev-vdW-DF2": -1.79, "r²SCAN+rVV10": -2.05, "optB88-vdW": -1.79, "RPBE": -1.18, "range": "0.87 eV, 51% of their mean size (0.26 eV without RPBE)", "signs": "agree"}, "mean_of_all_copies_eV": {"rev-vdW-DF2": -2.07, "r²SCAN+rVV10": -2.37, "optB88-vdW": -2.04, "RPBE": -1.49}, "in_rev-vdW-DF2": {"copies_by_their_bonds": {"Br to 3 Rh": 4, "Br to 2 Rh": 1}, "bonds_to_the_slab_Å": {"Br–Rh": "2.52 to 2.66"}, "to_the_nearest_other_copy_Å": "3.92 to 4.07", "mean_bader_charge_e": -0.25, "work_function_eV": 4.97, "largest_move_of_a_slab_atom_Å": 0.05, "the_last_copy_is_bonded": "Br to 2 Rh", "the_last_copy's_wavenumbers_cm-1": "52 88 158", "structure_Å": "Br 8.09 3.16 2.03; Br -1.35 10.10 2.02; Br 6.73 7.00 2.06; Br 2.68 4.54 2.08; Br 2.68 8.46 2.16"}}, {"copies": 6, "per_nm²": 6.0, "each_further_copy_eV": {"rev-vdW-DF2": -1.58, "r²SCAN+rVV10": -1.83, "optB88-vdW": -1.58, "RPBE": -0.92, "range": "0.91 eV, 62% of their mean size (0.25 eV without RPBE)", "signs": "agree"}, "mean_of_all_copies_eV": {"rev-vdW-DF2": -1.99, "r²SCAN+rVV10": -2.28, "optB88-vdW": -1.96, "RPBE": -1.4}, "in_rev-vdW-DF2": {"copies_by_their_bonds": {"Br to 3 Rh": 4, "Br to 2 Rh": 2}, "bonds_to_the_slab_Å": {"Br–Rh": "2.50 to 2.70"}, "to_the_nearest_other_copy_Å": "3.52 to 3.59", "mean_bader_charge_e": -0.25, "work_function_eV": 5.04, "largest_move_of_a_slab_atom_Å": 0.05, "the_last_copy_is_bonded": "Br to 3 Rh", "the_last_copy's_wavenumbers_cm-1": "59 88 155", "structure_Å": "Br 2.60 7.91 2.03; Br 6.81 2.19 2.07; Br 4.68 5.06 2.17; Br -2.03 7.39 2.17; Br 1.25 0.88 2.03; Br 0.08 4.49 2.08"}}, {"copies": 7, "per_nm²": 7.0, "each_further_copy_eV": {"rev-vdW-DF2": -1.46, "r²SCAN+rVV10": -1.67, "optB88-vdW": -1.5, "RPBE": -0.84, "range": "0.83 eV, 61% of their mean size (0.21 eV without RPBE)", "signs": "agree"}, "mean_of_all_copies_eV": {"rev-vdW-DF2": -1.91, "r²SCAN+rVV10": -2.19, "optB88-vdW": -1.9, "RPBE": -1.32}, "in_rev-vdW-DF2": {"copies_by_their_bonds": {"Br to 3 Rh": 4, "Br to 2 Rh": 2, "Br to 1 Rh": 1}, "bonds_to_the_slab_Å": {"Br–Rh": "2.42 to 2.96"}, "to_the_nearest_other_copy_Å": "3.70 to 3.85", "mean_bader_charge_e": -0.25, "work_function_eV": 5.29, "largest_move_of_a_slab_atom_Å": 0.06, "the_last_copy_is_bonded": "Br to 3 Rh", "the_last_copy's_wavenumbers_cm-1": "74 88 161", "structure_Å": "Br -0.49 2.95 2.12; Br 3.96 8.40 2.47; Br 2.19 0.35 2.16; Br 6.65 1.77 2.15; Br 2.88 4.69 2.09; Br 6.78 5.60 2.04; Br 0.04 7.62 2.04"}}, {"copies": 9, "per_nm²": 8.9, "each_further_copy_eV": {"rev-vdW-DF2": -0.53, "r²SCAN+rVV10": -0.64, "optB88-vdW": -0.54, "RPBE": 0.25, "range": "0.89 eV, 182% of their mean size (0.11 eV without RPBE)", "signs": "differ, but only by RPBE's"}, "mean_of_all_copies_eV": {"rev-vdW-DF2": -1.6, "r²SCAN+rVV10": -1.85, "optB88-vdW": -1.6, "RPBE": -0.97}, "in_rev-vdW-DF2": {"copies_by_their_bonds": {"Br to 2 Rh": 6, "Br to 3 Rh": 2, "Br to 1 Rh": 1}, "bonds_to_the_slab_Å": {"Br–Rh": "2.43 to 2.73"}, "to_the_nearest_other_copy_Å": "3.49 to 3.65", "mean_bader_charge_e": -0.23, "work_function_eV": 5.47, "largest_move_of_a_slab_atom_Å": 0.15, "the_last_copy_is_bonded": "Br to 2 Rh", "the_last_copy's_wavenumbers_cm-1": "80 84 165", "structure_Å": "Br -0.01 3.12 1.98; Br 0.00 9.34 2.04; Br -1.75 6.22 2.23; Br 5.38 6.23 2.53; Br 3.55 3.09 2.23; Br 1.80 0.05 2.23; Br 1.74 6.22 2.23; Br 7.21 3.07 2.23; Br 3.57 9.39 2.23"}}, {"copies": 10, "per_nm²": 9.9, "each_further_copy_eV": {"rev-vdW-DF2": 0.85, "r²SCAN+rVV10": 0.97, "optB88-vdW": 1.02, "RPBE": 1.79, "range": "0.94 eV, 81% of their mean size (0.17 eV without RPBE)", "signs": "agree"}, "mean_of_all_copies_eV": {"rev-vdW-DF2": -1.36, "r²SCAN+rVV10": -1.57, "optB88-vdW": -1.33, "RPBE": -0.69}, "in_rev-vdW-DF2": {"copies_by_their_bonds": {"Br to 3 Rh": 6, "Br to 1 Rh": 3, "Br to 2 Rh": 1}, "bonds_to_the_slab_Å": {"Br–Rh": "2.44 to 2.78"}, "to_the_nearest_other_copy_Å": "3.04 to 3.25", "mean_bader_charge_e": -0.19, "work_function_eV": 5.33, "largest_move_of_a_slab_atom_Å": 0.12, "the_last_copy_is_bonded": "Br to 3 Rh", "the_last_copy's_wavenumbers_cm-1": "109 140 168", "structure_Å": "Br 2.82 0.08 2.20; Br 6.05 2.91 2.17; Br -2.88 5.98 2.57; Br 8.04 0.30 2.08; Br 2.82 3.24 1.99; Br 5.39 7.60 1.95; Br 2.67 6.24 2.65; Br 0.05 1.50 2.65; Br 0.01 7.80 2.06; Br -0.27 4.51 2.03"}}, {"copies": 11, "per_nm²": 10.9, "each_further_copy_eV": {"rev-vdW-DF2": 0.14, "r²SCAN+rVV10": 0.13, "optB88-vdW": 0.25, "RPBE": 1.06, "range": "0.93 eV, 235% of their mean size (0.12 eV without RPBE)", "signs": "agree"}, "mean_of_all_copies_eV": {"rev-vdW-DF2": -1.22, "r²SCAN+rVV10": -1.41, "optB88-vdW": -1.19, "RPBE": -0.53}, "in_rev-vdW-DF2": {"copies_by_their_bonds": {"Br to 3 Rh": 7, "Br to 1 Rh": 4}, "bonds_to_the_slab_Å": {"Br–Rh": "2.43 to 2.58"}, "to_the_nearest_other_copy_Å": "3.04 to 3.16", "mean_bader_charge_e": -0.18, "work_function_eV": 5.29, "largest_move_of_a_slab_atom_Å": 0.11, "the_last_copy_is_bonded": "Br to 3 Rh", "the_last_copy's_wavenumbers_cm-1": "148 149 152", "structure_Å": "Br 6.51 5.58 1.97; Br 9.43 0.52 1.98; Br 4.04 3.93 2.65; Br 1.38 8.54 2.65; Br -1.35 6.96 2.09; Br 1.30 2.36 2.09; Br 1.57 5.58 1.98; Br -4.08 8.54 2.65; Br 6.77 2.36 2.09; Br -1.35 3.89 2.64; Br 4.04 0.78 2.01"}}, {"copies": 12, "per_nm²": 11.9, "each_further_copy_eV": {"rev-vdW-DF2": 0.37, "r²SCAN+rVV10": 0.34, "optB88-vdW": 0.47, "RPBE": 1.34, "range": "1.00 eV, 159% of their mean size (0.13 eV without RPBE)", "signs": "agree"}, "mean_of_all_copies_eV": {"rev-vdW-DF2": -1.09, "r²SCAN+rVV10": -1.27, "optB88-vdW": -1.05, "RPBE": -0.38}, "in_rev-vdW-DF2": {"copies_by_their_bonds": {"Br to 3 Rh": 8, "Br to 1 Rh": 4}, "bonds_to_the_slab_Å": {"Br–Rh": "2.53 to 2.59"}, "to_the_nearest_other_copy_Å": "3.11 to 3.16", "mean_bader_charge_e": -0.17, "work_function_eV": 5.22, "largest_move_of_a_slab_atom_Å": 0.1, "the_last_copy_is_bonded": "Br to 3 Rh", "the_last_copy's_wavenumbers_cm-1": "147 150 151", "structure_Å": "Br 2.69 4.67 2.10; Br 5.39 0.00 2.10; Br 0.00 0.00 2.10; Br 8.08 1.55 2.65; Br 5.39 6.22 2.65; Br 0.00 6.22 2.65; Br -2.70 7.78 2.00; Br 0.00 3.11 2.00; Br 5.39 3.11 2.00; Br -2.70 4.67 2.10; Br 2.69 1.56 2.65; Br 2.70 7.78 2.00"}}], "denser_layers": "With 13 copies PET-MAD's relaxations left no such layer: two copies came within bonding distance (63 starts); a copy rose out of contact with the slab (1 start). DFT didn't try that count. So the last row is where the search ended, and a real layer may saturate before or after it.", "unevenness": "In rev-vdW-DF2 these counts lie above patches of a thinner and a denser layer: 10 (0.40 eV a cell). Either the copies gather into islands, or the cell or the search missed a lower arrangement.", "whether_the_methods_agree_on_further_copies": {"margin_eV": 0.05, "on_each_member's_sign": {"agree": 9, "disagree": 1}, "on_each_pair's_order": {"agree": 42, "disagree": 0, "too_close_to_tell": 3}}, "run_times": ["a search for a fragment's layers with the learned potential PET-MAD (80 atoms): 1,357 s on 16 vCPUs (AMD EPYC).", "anneals by molecular dynamics, and relaxations with a learned potential, and not DFT, 10 runs (65 to 76 atoms): 106 to 137 s each on one shared H100.", "relaxations with a learned potential, and not DFT, 10 runs (65 to 76 atoms): 1 to 2 s each on one shared H100.", "rev-vdW-DF2 relaxation of a slab in our DFT code, 35 runs (64 to 76 atoms): 27 to 59 s each on 16 vCPUs (AMD EPYC).", "rev-vdW-DF2 single point on a slab in our DFT code, with a search for lower electronic states, 12 runs (64 to 76 atoms): 21 to 313 s each on 16 vCPUs (AMD EPYC).", "r²SCAN+rVV10 single point on a slab in our DFT code, with a search for lower electronic states, 11 runs (64 to 76 atoms): 102 to 158 s each on 16 vCPUs (AMD EPYC).", "optB88-vdW single point on a slab in our DFT code, with a search for lower electronic states, 11 runs (64 to 76 atoms): 33 to 48 s each on 16 vCPUs (AMD EPYC).", "RPBE single point on a slab in our DFT code, with a search for lower electronic states, 11 runs (64 to 76 atoms): 23 to 32 s each on 16 vCPUs (AMD EPYC).", "rev-vdW-DF2 force constants of an adsorbate by finite differences in our DFT code, 10 runs (65 to 76 atoms): 54 to 90 s each on 16 vCPUs (AMD EPYC)."]}